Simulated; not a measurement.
{"material": "amorphous Si₅₄K₃₀Na₁₆ oxide", "nominal_atomic_percent": {"K": 12.99, "Na": 6.93, "O": 56.71, "Si": 23.38}, "how_its_cells_were_made": "The learned potential PET-MAD-S 1.6 cooled 6 melts of about 100 atoms (starting temperature 3300 to 4000 K) at 72 to 89 K/ps, with its pressure corrected to DFT's, to 45% of their starting temperature, and then to 300 K in a few ps. VASP, in r²SCAN+rVV10 without spin, then relaxed each glass's atoms and volume at 0 K. Springs kept the hot anions from pairing. So fast a quench leaves more disorder than a real glass has, and the composition may really crystallise or unmix.", "cells": 6, "density": {"method": "The volume that VASP's r²SCAN+rVV10 gave after the learned potential's quench.", "known_error": "It was 4% from the measured density (root mean square) in 45 oxide glasses and dense films.", "caution": "Some of these results are doubtful; see the notes after them.", "g_per_cm3": 2.38, "notes_on_the_results": {"caution": ["In cell 1, 7.4% of the volume lies over 2.2 Å from any atom, where another cell of this glass has 1%. Such holes can put the density, the conductivity and the dielectric constants far under a dense film's."]}}, "thermal_conductivity": {"method": "Calculated by the harmonic theory of Allen and Feldman, in r²SCAN+rVV10 without spin, by our plane-wave PAW DFT code. That relaxed each cell's atoms again at its volume, to 0.003 eV/Å, and found its force constants by perturbation theory, at 500 eV and Γ. They were interpolated to 4×4×4 wavevectors, with the long-ranged forces of the Born charges. A mode's diffusivity sums its couplings to the others by the heat flux, and we gave that sum's delta function a Gaussian's standard deviation of 1.1 to 1.2 meV, which is four spacings of the lower half of the modes. The modes have Bose–Einstein statistics, and the structure is frozen at every temperature. Anharmonicity, the long free paths of sound waves, any electrons' heat and a film's interfaces are left out.", "known_error": "It usually reads low, and it failed its check on films. For about 55 bulk oxide glasses at room temperature, it gave a median 0.8 of the measured value, and 0.65 to 1.1 for eight in ten. About a quarter of those were measured as diffusivities, which we multiplied by our own heat capacities. For 19 oxide and nitride films the median was 0.8 too, but that range was 0.5 to 1.6, and it predicted the changes between one laboratory's films no better than assuming none. In–Zn and In–Ga–Zn oxides read 0.45 to 0.75, and no oxide of Hf or Zr could be checked. Other temperatures are nearly unchecked, and the cold values can be much lower still, as Si₃N₄'s was at 100 K.", "numerical_tests": "In tests on three to fourteen oxide cells each, other k-points, a higher cutoff or HSE06 moved the value at 300 K by under 2%. Twice the atoms moved Al₂O₃'s by 2%, and SiO₂'s by −1 ± 8%. VASP's force constants, with our own sum, agreed within 3% in two cells.", "cautions": ["Some of these results are doubtful; see the notes after them."], "at_300_k_w_per_m_k": 0.597, "its_standard_error_over_the_cells": 0.03, "by_cell_at_300_k_w_per_m_k": {"1": 0.51, "2": 0.686, "3": 0.625, "4": 0.528, "5": 0.59, "6": 0.642}, "thermal_diffusivity_at_300_k_mm2_per_s": 0.327, "by_temperature_w_per_m_k": {"100 K": 0.362, "150 K": 0.458, "200 K": 0.52, "250 K": 0.564, "300 K": 0.597, "400 K": 0.643, "500 K": 0.673, "600 K": 0.693}, "notes_on_the_results": {"cautions": ["In cells 5 and 6, some interpolated modes away from Γ are imaginary, and are left out."]}}, "minimum_thermal_conductivity": {"method": "Cahill and Pohl's formula, for comparison, with the speeds of sound from Voigt's averages of VASP's r²SCAN+rVV10 elastic constants. For those a learned potential proposed how the ions follow a strain.", "known_error": "For about 75 oxides and nitrides, the value at 300 K was a median 1.0 times the measured one, and 0.7 to 1.6 for eight in ten. Such cells' Young's moduli average about a fifth under the measured ones, so the speeds are probably a tenth low.", "longitudinal_and_transverse_speeds_km_per_s": [4.6, 2.61], "at_300_k_w_per_m_k": 0.8, "at_high_temperature_w_per_m_k": 0.87}, "thermodynamics": {"method": "Our harmonic sums over the same r²SCAN+rVV10 modes of our DFT code, at constant volume.", "known_error": "They weren't checked against measurements. They leave out anharmonicity, expansion, the glass transition and the configurational entropy.", "heat_capacity_j_per_g_k": {"100 K": 0.359, "150 K": 0.501, "200 K": 0.609, "250 K": 0.694, "300 K": 0.764, "400 K": 0.866, "500 K": 0.934, "600 K": 0.98}, "vibrational_entropy_at_300_k_j_per_k_and_mole_of_atoms": 19.8, "zero_point_energy_mev_per_atom": 84.1}, "vibrations": {"method": "Our sums over the same harmonic r²SCAN+rVV10 modes and Allen–Feldman diffusivities of our DFT code, with the cells pooled. A participation ratio is 1 where all atoms share a mode's energy equally.", "known_error": "They weren't checked against measurements. In four cells of various glasses, VASP's wavenumbers agreed within about 5 cm⁻¹ (root mean square). So small a cell describes the lowest band poorly, and overstates a localised mode's participation ratio.", "columns": ["per cent of the modes", "their mean diffusivity in mm²/s", "per cent of the conductivity at 300 K", "their mean participation ratio at Γ", "per cent of the infrared intensity at Γ, by the Born charges of every cell"], "by_wavenumber_per_cm": {"0 to 100": [11.7, 0.551, 28.6, 0.26, 1.2], "100 to 200": [19.5, 0.405, 33.9, 0.3, 3.6], "200 to 300": [13.0, 0.276, 14.4, 0.37, 3.0], "300 to 400": [11.0, 0.221, 8.6, 0.38, 4.1], "400 to 500": [10.5, 0.238, 7.7, 0.4, 9.7], "500 to 600": [4.3, 0.14, 1.6, 0.31, 2.1], "600 to 700": [4.5, 0.149, 1.4, 0.28, 3.6], "700 to 800": [5.8, 0.135, 1.3, 0.21, 7.1], "800 to 900": [1.8, 0.031, 0.1, 0.07, 4.6], "900 to 1000": [5.6, 0.13, 0.7, 0.14, 26.5], "1000 to 1100": [8.1, 0.188, 1.1, 0.2, 22.7], "1100 to 1200": [4.0, 0.222, 0.5, 0.14, 11.3], "1200 to 1300": [0.2, 0.096, 0.0, 0.03, 0.6]}}, "dielectric_response": {"method": "Perturbation theory in r²SCAN+rVV10 by our DFT code, on a shifted 2×2×2 mesh, with the ions' part from the harmonic modes at Γ. One soft mode can dominate that part in a cell, so these are medians over every cell.", "known_error": "These weren't themselves checked against measurements. In 356 oxide cells both constants were a median 2% above those of a method in VASP, whose static constant erred by about 25% against measured oxides. That one was 1.6 to 1.8 times too high for five of nine films with much La or Zr, and only 0.4 to 0.6 of the four highest measured constants, those of Nb₂O₅, SrTa₂O₆, LaLuO₃ and a bismuth borate.", "electronic_dielectric_constant": 2.27, "static_dielectric_constant": 6.8, "mean_born_charges_e": {"K": 1.16, "Na": 1.04, "O": -1.61, "Si": 2.94}}, "run_times": ["r²SCAN+rVV10 relaxation, perturbation theory with a field and Allen–Feldman sums in our DFT code, 6 runs (99 to 102 atoms): 457 to 797 s each on 16 vCPUs (AMD EPYC, Intel Xeon)."]}